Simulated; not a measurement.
{"formula": "Y5Ir4Pd", "space_group": "P4/mmm", "property": "orbital make-up of the electronic states", "method": {"name": "r²SCAN, with Löwdin's projections of the states", "program": "our DFT code", "known_error": "In our tests on 61 crystals, our DFT code and VASP agreed within 0.05 eV on a centre and 1 point on a share nine times in ten, but another choice of orbitals often changes a share by 10 to 60% of itself, and typically moves a centre by 0.1 eV, or by 0.3 for an early metal's d and 0.7 for a metal's p."}, "notes": ["Our DFT code projects the states on free atoms' orbitals, made orthogonal by Löwdin's method, and our own script averages over energy, so counts and shares are approximate.", "A shell's centre is the mean energy of the middle 80% of its filled states, over all its element's atoms, and its marks are the means around their 10% and 90% points. Its count includes its share of the bonds, so a formally empty shell has one too.", "Energies are from the Fermi level, and states are counted down to −12 eV, or −17 for Y 4d. A shell may have gaps between its marks, so its centre is a mean and needn't be a level. Weight in a distant band can pull a mark far out, and the centre too.", "Densities of states are of both spins, and are converged to about 5%, except beside narrow peaks and in dips. Those at the Fermi level are averaged over about 0.1 eV, so beside a steep edge they take in its tail.", "The rest of the states lies in shells that aren't named, such as most elements' outer s, or in no orbital, as between the atoms. Most metals' empty p shells aren't projected on, so their neighbours' counts and shares take in part of that weight.", "The d shell of Y is wide enough to take in part of the neighbours' states, so its weight in the filled states and at the Fermi level can be too high.", "These states are calculated without spin–orbit coupling, which would split Ir 5d."], "caution": "The crystal's structure or ground state is in some doubt; see the notes after the results.", "structure": {"cell": {"a": 3.379, "c": 17.708}, "sites": [["Y", "1a", 0, 0, 0], ["Y", "2g", 0, 0, 0.1975], ["Y", "2g", 0, 0, 0.394], ["Ir", "2h", 0.5, 0.5, 0.099], ["Ir", "2h", 0.5, 0.5, 0.2984], ["Pd", "1d", 0.5, 0.5, 0.5]], "relaxed_in": "r²SCAN", "starting_structure": "a calculated one from the Alexandria database"}, "values": {"filled_shells": {"Y 4d": {"electrons_per_atom": 2.1, "centre_eV": -2.85, "lower_mark_eV": -4.5, "upper_mark_eV": -0.9}, "Ir 5d": {"electrons_per_atom": 8.1, "centre_eV": -2.61, "lower_mark_eV": -3.8, "upper_mark_eV": -1.5}, "Pd 4d": {"electrons_per_atom": 9.3, "centre_eV": -3.29, "lower_mark_eV": -4.1, "upper_mark_eV": -2.2}}, "states_at_the_fermi_level_per_eV_per_atom": 0.35, "mean_states_per_eV_per_atom_in_ranges_from_the_fermi_level": {"−1.5 to 0 eV": 0.43, "−0.3 to 0 eV": 0.31, "0 to 0.3 eV": 0.4, "0 to 1.5 eV": 0.6}, "shares_at_the_fermi_level_percent": {"Ir 5d": 37, "Y 4d": 36, "Pd 4d": 4, "the rest": 22}, "states_at_the_fermi_level_per_eV_per_atom_of_its_element": {"Y 4d": 0.25, "Ir 5d": 0.32, "Pd 4d": 0.14}}, "ground_state": {"method": "r²SCAN", "program": "our DFT code", "energy_above_hull_meV_per_atom": 6, "magnetic_order": "ferromagnetic", "kind_of_order_is_decided_in_this_method": false}, "notes_on_the_results": {"notes": ["Within 1.5 eV of the Fermi level the density of states, per eV and atom and averaged over about 0.1 eV, is highest (0.78) at the upper end of that range. Within 1.5 eV of the Fermi level it is lowest (0.26) at −0.35 eV.", "The remaining notes are on the crystal's structure and ground state.", "The magnetic order is undecided, since the lowest states are too close to rank with confidence. DFT often gives a metal weak moments that the real one lacks, so this one's may not be real.", "Spin–orbit coupling takes the ground state's largest spin moment from 0.22 to 0.15 μB."]}, "run_times": {"this_property": ["Our DFT code, r²SCAN single point with density of states, 3 runs (10 atoms, 1,444-point k-mesh for the density of states, spin-polarised): from 77 s to 83 s (both of those: 363 k-points) on 16 vCPUs (Intel Xeon), summing to 4.0 min."]}}